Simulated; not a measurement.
{"formula": "Ba2ZnBi2", "space_group": "Ibam", "property": "point defect", "of": {"defect": "Bi vacancy"}, "method": {"name": "DD-RSH-CAM supercell at one k-point, with the atoms held where r²SCAN+rVV10 left them after a search in PBEsol, and corrected for its size", "program": "VASP 6.6.1, with our DFT code for the band gap and the permittivities, and pydefect 0.10.1 for the correction", "known_error": "Seven anion vacancies' levels were 0.2 eV from measured ones on average."}, "notes": ["Charges from +3 to +1 were calculated, in a supercell of 50 atoms whose images lie 13.4 Å apart. There, at one mean-value k-point, away from Γ, VASP relaxed seven defect structures with PBEsol, and then, with r²SCAN+rVV10, the best at each charge that the defect held. A relaxation stops, often at its first step in the second functional, once it is predicted to gain under 4 meV more in the first or 8 meV in the second, and that gain is counted. One that runs out of steps may have up to 50 meV left. The size correction (after Kumagai and Oba) uses a static permittivity of 17 to 26 by axis.", "VASP then ran DD-RSH-CAM on two of the defect's structures and on the perfect cell, with the atoms held. Those are the states that were stable in r²SCAN or might become so, and the hybrid hasn't tested any other charge. The valence-band top is the perfect cell's highest level, moved by r²SCAN's step from its k-point to the true top, and the gap of 0.6 eV is DD-RSH-CAM's by our DFT code. Spin–orbit coupling is left out, and may narrow that gap by up to about 1 eV. DD-RSH-CAM's share of exact exchange falls from 100% at short range to 8% at long range, which is the inverse of the crystal's electronic permittivity, and is half way between at 0.4 Å.", "A shallow level's depth isn't the hybrid's own, since the model takes its mass and permittivity from the study in r²SCAN.", "The remaining notes are on the crystal's structure and ground state.", "Without spin–orbit coupling, the gap in r²SCAN+rVV10 of a compound of Pb, Bi or Po can be far wider than the real one, as it is in PbTe and Bi₂Te₃.", "With spin–orbit coupling a gap in r²SCAN+rVV10 is usually too narrow, so it needn't be nearer the real one than the gap without."], "caution": "Some of these results are doubtful; see the notes after them.", "structure": {"cell": {"a": 7.299, "b": 14.372, "c": 7.096}, "sites": [["Ba", "8j", 0.207, 0.3647, 0], ["Zn", "4a", 0, 0, 0.25], ["Bi", "8j", 0.2088, 0.1129, 0]], "relaxed_in": "r²SCAN+rVV10", "starting_structure": "a measured one from the Crystallography Open Database"}, "values": {"host_band_gap_eV": 0.58, "stable_charges": [1, 0], "further_charges_may_be_stable": true, "transition_levels": [{"charges": "+1/0", "above_valence_band_eV": 0.56, "below_conduction_band_eV": 0.02, "kind": "shallow donor"}]}, "ground_state": {"method": "r²SCAN+rVV10", "program": "our DFT code", "energy_above_hull_meV_per_atom": 0, "magnetic_order": "none"}, "notes_on_the_results": {"notes": ["As the Fermi level rises through the gap, the defect's charge goes from +1 to 0. (+1/0) is shallow: no supercell had that charge, and a hydrogen-like model with a calculated band mass of 0.61 free-electron masses binds it by roughly 0.02 eV. No negative state was found to be stable in the gap.", "Counting from the valence-band top, the study from r²SCAN+rVV10's energies, in HSE06's gap of 0.6 eV, has (+1/0) shallow, about 0.02 eV from the conduction-band bottom by a hydrogen-like model.", "At a charge of +1, its 2 nearest Zn (at first 2.85 Å away) move about 0.4 Å inwards.", "No run was made at a charge of 0, so a deeper state there isn't ruled out. No run was made at a negative charge, since the search stops where PBEsol shows no level of the defect's own for more electrons, so such a state isn't ruled out.", "The remaining notes are on the crystal's structure and ground state.", "Spin–orbit coupling takes the ground state's density of states at the Fermi level from 0.00 to 0.07 per eV per atom."]}, "run_times": {"this_property": ["Our DFT code, r²SCAN DFPT permittivity and Born charges with their ground state (10 atoms, 120 k-points, 8×8×8 k-mesh for the density and further k-points of its own for the field's response): 2.9 min on 16 vCPUs (AMD EPYC).", "Our DFT code, RPA@r²SCAN dielectric matrix at one q-point with its ground state (10 atoms, 4 k-points, 1,553 empty bands, 150 eV screening cutoff): 1.9 min on 16 vCPUs (Intel Xeon).", "Our DFT code, DD-RSH-CAM single point (10 atoms, 48 k-points): 3.1 min on 16 vCPUs (Intel Xeon).", "Our DFT code, DD-RSH-CAM's screened stand-in single point with band energies (10 atoms, 48 k-points, bands at 2 k-points): 3.8 min on 16 vCPUs (Intel Xeon).", "Our DFT code, r²SCAN single point, 2 runs (10 atoms): 9 s (32 k-points) and 12 s (120 k-points) on 4 vCPUs (AMD EPYC).", "Our DFT code, r²SCAN single point with band energies (10 atoms, 72 k-points, bands at 80 k-points): 10 s on 16 vCPUs (AMD EPYC).", "Our DFT code, r²SCAN single point with band energies (10 atoms, 72 k-points, bands at 22 k-points): 17 s on 4 vCPUs (AMD EPYC).", "Our DFT code, HSE06 single point with band energies (10 atoms, 48 k-points, bands at 2 k-points): 96 s on 16 vCPUs (Intel Xeon).", "Our DFT code, r²SCAN single point with band energies (10 atoms, 48 k-points, bands at 4 k-points): 13 s on 4 vCPUs (Intel Xeon Platinum 8488C).", "Our DFT code, r²SCAN DFPT Γ-point phonons, permittivity and Born charges with their ground state (10 atoms, 120 k-points, 7×7×7 k-mesh for the density and further k-points of its own for the field's response): 11 s on one H100 GPU.", "pydefect, finite-size charge corrections, 12 runs: 2 to 5 s each on 4 vCPUs, summing to 31 s.", "Its runs, timed or not, include those on the perfect crystal, and the semilocal search for the defect's structures."]}}